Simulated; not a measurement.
{"formula": "ZrW2O8", "space_group": "P2_13", "property": "the elastic constants, and the bulk, shear and Young's moduli", "method": {"name": "small strains, starting from the crystal as relaxed in revPBE+D3", "program": "our DFT code", "run_in": "revPBE+D3", "as_run": ["Our DFT code strained the relaxed crystal, in revPBE+D3."], "in_general": "The cell is strained slightly along each independent direction, its atoms are relaxed, and the elastic constants are read from the stresses, in the ground state's own method and magnetic order. The moduli are Hill's means for a dense polycrystal at 0 K. They say how a perfect crystal gives at first, and nothing of when it yields or breaks. Our DFT code, VASP or ABINIT gives the forces and stresses, and our own scripts fit the constants to them. Outside our DFT code they also relax the atoms, and they correct VASP's stress for its cutoff."}, "notes": ["Our DFT code strained the relaxed crystal, in revPBE+D3."], "caution": "Some of these results are doubtful; see the notes after them.", "values": {"bulk_modulus_in_GPa": 85, "shear_modulus_in_GPa": 29, "Young's_modulus_in_GPa": 77}, "structure": {"cell": {"a": 9.255}, "sites": [["Zr", "4a", 0.2498, 0.2498, 0.2498], ["W", "4a", 0.588, 0.588, 0.588], ["W", "4a", 0.856, 0.856, 0.856], ["O", "4a", 0.4804, 0.4804, 0.4804], ["O", "4a", 0.7475, 0.7475, 0.7475], ["O", "12b", 0.0429, 0.8134, 0.821], ["O", "12b", 0.0427, 0.2998, 0.1825]], "relaxed_in": "revPBE+D3", "starting_structure": "a measured one from the Crystallography Open Database"}, "notes_on_the_results": {"notes": ["Elastic constants in GPa (atoms relaxed under strains of about 1%): C₁₁ = 131, C₁₂ = 61.5, C₄₄ = 25.1.", "A polycrystal, by Hill's mean: bulk modulus 84.7 GPa, shear modulus 28.6 GPa, Young's modulus 77.0 GPa, Poisson's ratio 0.35."], "on_the_method": {"caveats": ["D3's coefficients change steeply with this crystal's size, which may have given it a false cell, energy, modulus or magnetic order."]}}, "run_times": {"this_calculation": ["Our DFT code, revPBE+D3 relaxation in a fixed cell for the elastic constants, 3 runs (44 atoms, 32 k-points): from 8 s (1 step) to 1.7 min (6 steps) on 16 vCPUs, summing to 2.8 min."]}}